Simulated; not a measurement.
{"formula": "Hf2V3Ga", "space_group": "R-3m", "property": "Bader charges", "method": {"name": "r²SCAN, with Bader's analysis of the density", "program": "our DFT code", "known_error": "In our tests on over 100 crystals, our DFT code's and VASP's mean charges of an element differed by 0.01 e in the median, and by about 0.3 e at most, in perchlorates, where our DFT code's match a calculation with all the electrons."}, "notes": ["A Bader charge is not an oxidation state: in a salt it's usually smaller, and in an alloy it also counts how the atoms share the space.", "Our own script averages the atoms' charges, and gives any maximum of the density on a bond between two like atoms of a non-metal or metalloid to those atoms.", "Electrons between the atoms, as in an electride, count as an atom's unless the density has a maximum there.", "The values leave out spin–orbit coupling.", "The remaining notes are on the crystal's structure and ground state.", "r²SCAN can give a metal moments that are too large, or that the real one lacks, and can choose the wrong order."], "caution": "The crystal's structure or ground state is in some doubt; see the notes after the results.", "structure": {"cell": {"a": 5.185, "c": 12.969}, "sites": [["Hf", "6c", 0, 0, 0.3753], ["V", "9d", 0.5, 0, 0.5], ["Ga", "3a", 0, 0, 0]], "relaxed_in": "r²SCAN", "starting_structure": "a calculated one from the Alexandria database"}, "values": {"mean_charges_e": {"Hf": 0.98, "V": -0.19, "Ga": -1.38}, "mean_basin_volumes_Å3": {"Hf": 17.0, "V": 15.7, "Ga": 19.7}}, "ground_state": {"method": "r²SCAN", "program": "our DFT code", "energy_above_hull_meV_per_atom": 40, "magnetic_order": "ferrimagnetic"}, "notes_on_the_results": {"notes": ["The remaining notes are on the crystal's structure and ground state.", "A non-collinear magnetic order, of which none was calculated, is likely to be lower.", "In its magnetic order, a distortion strains the crystal by up to 0.9%, which is averaged out in the structure that is given."]}, "run_times": {"this_property": ["Our DFT code, r²SCAN single point with Bader charges (6 atoms, 1,024 k-points, spin-polarised): 55 s on 16 vCPUs (AMD EPYC)."]}}